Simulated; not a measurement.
{"formula": "HfTiNb2", "space_group": "F-43m", "property": "relaxed structure and formation energy", "method": {"name": "r²SCAN", "program": "dft", "known_error": "On alloys and other crystals with few anions or none in our tests, it missed measured formation enthalpies by 0.05 eV per atom and volumes by 1.5% on average. Its competing phases and elements may have used any of our builds. Put on one zero, their energies agreed within 0.13 meV per atom in nine of ten, but about one magnetic run in fifty ended in another state."}, "notes": ["A learned potential took the relaxation's first steps, and DFT finished it. No distortion of lower symmetry was looked for, except any that an order of spins or orbitals brings, so the crystal may be unstable against one.", "The values with spin–orbit coupling rest on a further run, with no atom moved and the spins started along c. All the others leave it out.", "The hull is built from a list of measured and predicted phases of these elements, in the same method. Most of those were relaxed by a learned potential and then loosely by DFT, which in a few left the potential's cell as it was.", "In our tests the cohesive energies of 22 transition metals missed by 0.4 eV per atom on average, and a compound carries its elements' errors in proportion.", "The states at the Fermi level are averaged over about 0.1 eV.", "A label such as Nb1 counts that element's sites, in the structure's order.", "The formation energy is relative to hcp Hf, ω-Ti (lower in r²SCAN than its usual form) and bcc Nb.", "Our list of phases has no other structure of this formula, so none was compared.", "r²SCAN can give a metal moments that are too large, or that the real one lacks, and can choose the wrong order."], "structure": {"cell": {"a": 6.719}, "sites": [["Hf", "4a", 0, 0, 0], ["Ti", "4c", 0.25, 0.25, 0.25], ["Nb", "4b", 0.5, 0.5, 0.5], ["Nb", "4d", 0.75, 0.75, 0.75]], "relaxed_in": "r²SCAN", "before_relaxation": {"source": "a calculated one from the Open Quantum Materials Database", "space_group": "F-43m", "cell": {"a": 6.693}, "sites": [["Hf", "4a", 0, 0, 0], ["Ti", "4c", 0.25, 0.25, 0.25], ["Nb", "4b", 0.5, 0.5, 0.5], ["Nb", "4d", 0.75, 0.75, 0.75]]}}, "values": {"formation_energy_eV_per_atom": 0.073, "energy_above_hull_meV_per_atom": 79, "cohesive_energy_eV_per_atom": 5.9, "band_gap_eV": 0.0, "states_at_fermi_level_per_eV_per_atom": 1.19, "unenhanced_sommerfeld_coefficient_mJ_per_K2_per_mol_of_atoms": 2.81, "density_g_per_cm3": 9.02, "volume_Å3_per_atom": 18.96, "magnetic_order": "ferromagnetic", "kind_of_order_is_decided_in_this_method": true, "net_moment_μB_per_formula_unit": 1.47, "formation_energy_with_spin_orbit_eV_per_atom": 0.069, "band_gap_with_spin_orbit_eV": 0.0, "states_at_fermi_level_with_spin_orbit_per_eV_per_atom": 1.2, "dimensions_of_bonding": 3, "is_polar": false, "nearest_neighbours_Å": {"Hf–Nb": 2.91, "Hf–Ti": 2.91, "Ti–Nb": 2.91}, "neighbours": {"Hf": "4 Ti at 2.91 Å and 10 Nb (4 at 2.91 and 6 at 3.36 Å)", "Ti": "10 Nb (4 at 2.91 and 6 at 3.36 Å) and 4 Hf at 2.91 Å", "Nb1": "4 Ti at 2.91 Å, 4 Nb at 2.91 Å and 6 Hf at 3.36 Å", "Nb2": "4 Hf at 2.91 Å, 4 Nb at 2.91 Å and 6 Ti at 3.36 Å"}, "lowest_mixture_of_other_formulas": [{"formula": "Nb", "share_of_atoms": 0.5}, {"formula": "HfTi2", "space_group": "P6/mmm", "share_of_atoms": 0.375, "formation_energy_eV_per_atom": -0.017, "structure_is_from": "OQMD"}, {"formula": "Hf", "share_of_atoms": 0.125}], "energy_above_that_mixture_meV_per_atom": 79}, "run_times": {"relaxation_and_ground_state": ["The learned potential PET-MAD, first guess at the structure, which DFT may not use (4 atoms): 13 s on 4 vCPUs (AMD EPYC).", "r²SCAN single point (4 atoms, 5×5×5 k-mesh, spin-polarised): 11 s on 4 vCPUs (Intel Xeon).", "r²SCAN relaxation (4 atoms, 8×8×8 k-mesh, spin-polarised, 4 steps): 18 s on 4 vCPUs (Intel Xeon).", "r²SCAN relaxation, 5 runs (spin-polarised): from 9 s (4 atoms, 14×14×14 k-mesh, 4 steps) to 56 s (16 atoms, 128 k-points, 5 steps) on 16 vCPUs, summing to 2.4 min.", "r²SCAN single point, 10 runs: from 7 s (4 atoms, 8×8×8 k-mesh, light settings) to 1.9 min (8 atoms, 576 k-points, spin-polarised) on 4 vCPUs (Intel Xeon), summing to 8.5 min.", "r²SCAN single point (16 atoms, 864 k-points, spin-polarised): 61 s on 16 vCPUs (AMD EPYC).", "r²SCAN single point with band energies (4 atoms, 3,456 k-points, bands at 108 k-points, spin-polarised): 2.1 min on 4 vCPUs (Intel Xeon).", "r²SCAN single point with density of states (4 atoms, 12×12×12 k-mesh, spin-polarised): 32 s on 4 vCPUs (Intel Xeon).", "r²SCAN+SOC single point with density of states (4 atoms, 12×12×12 k-mesh): 34 s on 16 vCPUs (Intel Xeon).", "Together these used 1.9 vCPU-hours."]}}